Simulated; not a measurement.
{"formula": "K3V(O2)4", "space_group": "I-42m", "property": "refractive index and optical absorption", "method": {"name": "r²SCAN by independent particles, moved to HSE06's gap, without excitons, local fields, phonons or spin–orbit coupling", "program": "dft", "known_error": "In our tests on 54 crystals with direct gaps over 1.2 eV, it missed the refractive index measured below the gap by 3% on average, while Abbe numbers were about a quarter too high, and absorption near the edge was often only half the measured."}, "notes": ["The onsets share the error of HSE06's gap. In our tests on 25 oxides of early transition metals to which it gave 2 to 4 eV, HSE06 missed the measured gap, mostly an edge of absorption, by 0.4 eV on average, and was usually too wide.", "Coordinates of k are in the reciprocal axes of the conventional cell.", "The remaining notes are on the crystal's structure and ground state.", "The gap in r²SCAN is typically 20 to 30% too narrow, by our tests."], "values": {"refractive_index_at_long_wavelengths": 1.75, "electronic_permittivity": 3.08, "refractive_index_at_589_nm": 1.79, "refractive_index_at_589_nm_by_polarisation": {"across c": 1.78, "along c": 1.82}, "birefringence_at_long_wavelengths": 0.042, "birefringence_at_589_nm": 0.034, "abbe_number": 25, "onset_of_direct_absorption_at_1_per_μm_eV": 3.29, "onset_above_band_gap_eV": 0.23, "onset_of_direct_absorption_at_10_per_μm_eV": 3.57, "direct_absorption_at_589_nm_per_μm": 0, "efficiency_of_an_ideal_solar_cell_0.5_μm_thick_by_direct_absorption_percent": 1.9}, "structure": {"cell": {"a": 6.703, "c": 7.592}, "sites": [["K", "2a", 0, 0, 0], ["K", "4d", 0, 0.5, 0.25], ["V", "2b", 0, 0, 0.5], ["O", "8i", 0.135, 0.135, 0.3162], ["O", "8i", 0.2043, 0.2043, 0.4866]], "relaxed_in": "r²SCAN", "starting_structure": "a calculated one from the Materials Cloud three-dimensional crystals database, as copied in the data set Massive Atomic Diversity"}, "ground_state": {"method": "r²SCAN", "program": "dft", "energy_above_hull_meV_per_atom": 159, "magnetic_order": "none"}, "notes_on_the_results": {"notes": ["Every transition is moved up by 1.59 eV, which makes the least direct gap 3.24 eV, as in HSE06. The band gap in HSE06 is 3.06 eV, and without phonons nothing is absorbed between the two.", "The transition across r²SCAN's least direct gap, at the zone-boundary point k = (0, 0, 1), is forbidden or nearly so: its Kane energy 2|p|²/m is under 0.01 eV. No transition at that point up to 3.0 eV higher has a mean Kane energy of 1 eV.", "The polarisations' onsets lie close together: their spread, from where one reaches 1 per μm to where all do, is 0.05 eV.", "Up to 10 eV, the mean ε₂, smoothed, has 7 peaks, of which the lowest in energy and the most prominent are 0.73 at 3.5 eV, 2.5 at 5.5 eV, 8.7 at 7.2 eV and 1.3 at 8.8 eV.", "Sunlight (AM1.5G) offers 1.6 mA/cm² above the band gap of 3.06 eV, of which a film 500 nm thick on a mirror, with no reflection at its front, absorbs 0.7 by direct transitions. With only the radiative loss of a perfect absorber with that gap, a film's efficiency would be 1.9%."]}, "run_times": {"this_property": ["HSE06 single point with band energies (12 atoms, 5×5×5 k-mesh, bands at 5 k-points): 39 s on 16 vCPUs (AMD EPYC).", "r²SCAN single point with independent-particle optics, 2 runs (12 atoms, 5×5×5 k-mesh): 12 s (1 k-point for the optics, 23 empty bands) and 81 s (42 empty bands) on 4 vCPUs (AMD EPYC).", "Together these used 17 vCPU-minutes."]}}